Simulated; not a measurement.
{"formula": "KY(TeO3)2", "space_group": "Pnma", "property": "the gap and the moments in HISS, a hybrid with two range separations", "method": {"name": "a middle-range hybrid, starting from the crystal as relaxed in r²SCAN", "program": "dft", "run_in": "HISS", "in_general": "HISS has exact exchange only at middle range (Lucero et al., 2012). Spin–orbit coupling and zero-point motion are left out. Allowing for those, in our tests it usually beat HSE06 in main-group semiconductors above 1.5 eV (tetrahedral ones mostly within 0.3), copper and silver halides, and wide-gap ionic crystals, though there it stays too narrow. Narrower gaps were too wide, and transition-metal oxides' by up to 3 eV. The DFT code gives the levels and the moments, and our own scripts find the band edges among them.", "caveats": ["The authors of HISS fitted its three parameters partly to the band gaps of a small set of solids, and this crystal may have been among them."]}, "notes": ["The DFT code calculated the crystal as relaxed in r²SCAN, with no atom moved, in HISS, which has exact exchange only at middle range, on PBE: at most 36%, where two electrons are 0.8 Å apart, and none where they meet or are far apart."], "structure": {"cell": {"a": 13.617, "b": 6.013, "c": 8.601}, "sites": [["K", "4c", 0.1277, 0.25, 0.002], ["Y", "4c", 0.4086, 0.25, 0.7882], ["Te", "4c", 0.1975, 0.25, 0.5055], ["Te", "4c", 0.4205, 0.25, 0.2205], ["O", "4c", 0.3318, 0.25, 0.5534], ["O", "4c", 0.4791, 0.25, 0.0242], ["O", "8d", 0.0099, 0.5135, 0.8065], ["O", "8d", 0.2012, 0.0106, 0.368]], "relaxed_in": "r²SCAN", "starting_structure": "a measured one from the Crystallography Open Database"}, "values": {"band_gap_by_HISS_in_eV": 4.7, "excess_of_the_least_direct_gap_over_the_band_gap_by_HISS_in_eV": 0}, "notes_on_the_results": {"notes": ["Band gap (HISS): 4.70 eV, direct, at Γ. r²SCAN's own gap is 3.45 eV, and direct."]}, "run_times": {"this_calculation": ["HISS single point with band energies (40 atoms, 8 k-points, bands at 4 k-points): 6.5 min on 16 vCPUs (AMD EPYC)."]}}